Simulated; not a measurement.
{"formula": "BaRhV2O8", "space_group": "P-3", "property": "relaxed structure and formation energy", "method": {"name": "r²SCAN", "program": "dft", "known_error": "On oxides and halides in our tests, it missed measured formation enthalpies by 0.07 eV per atom and volumes by 1% on average. Its competing phases and elements may have used any of our builds. Put on one zero, their energies agreed within 0.13 meV per atom in nine of ten, but about one magnetic run in fifty ended in another state."}, "notes": ["A learned potential took the relaxation's first steps, and DFT finished it. No distortion of lower symmetry was looked for, except any that an order of spins or orbitals brings, so the crystal may be unstable against one.", "The hull is built from a list of measured and predicted phases of these elements, in the same method. Most of those were relaxed by a learned potential and then loosely by DFT, which in a few left the potential's cell as it was.", "In our tests the cohesive energies of 22 transition metals missed by 0.4 eV per atom on average, and a compound carries its elements' errors in proportion.", "A label such as O1 counts that element's sites, in the structure's order.", "The formation energy is relative to bcc Ba, fcc Rh, bcc V and O₂ molecules.", "Our list of phases has no other structure of this formula, so none was compared.", "Its gap is called direct or indirect in the zone of the magnetic cell, which is twice as large as the crystal's primitive cell and folds its bands.", "The calculation leaves out spin–orbit coupling, which is strong on Rh, and can change or remove the moments, and with them the order and any gap.", "r²SCAN can choose the wrong magnetic order, or give one to a crystal that really has none."], "caution": "Some of these results are doubtful; see the notes after them.", "structure": {"cell": {"a": 5.223, "c": 7.322}, "sites": [["Ba", "1a", 0, 0, 0], ["Rh", "1b", 0, 0, 0.5], ["V", "2d", "1/3", "2/3", 0.2743], ["O", "2d", "1/3", "2/3", 0.0485], ["O", "6g", 0.0521, 0.3186, 0.3365]], "relaxed_in": "r²SCAN", "before_relaxation": {"source": "a calculated one from the Alexandria database", "space_group": "P-3", "cell": {"a": 5.411, "c": 7.393}, "sites": [["Ba", "1a", 0, 0, 0], ["Rh", "1b", 0, 0, 0.5], ["V", "2d", "1/3", "2/3", 0.2716], ["O", "2d", "1/3", "2/3", 0.0433], ["O", "6g", 0.0735, 0.3183, 0.3354]]}}, "values": {"formation_energy_eV_per_atom": -2.306, "energy_above_hull_meV_per_atom": 66, "cohesive_energy_eV_per_atom": 5.6, "band_gap_eV": 0.25, "gap_is_direct": true, "least_direct_gap_eV": 0.25, "density_g_per_cm3": 4.51, "volume_Å3_per_atom": 14.42, "magnetic_order": "antiferromagnetic", "kind_of_order_is_decided_in_this_method": false, "net_moment_μB_per_formula_unit": 0.0, "dimensions_of_bonding": 3, "is_polar": false, "nearest_neighbours_Å": {"V–O": 1.65, "Rh–O": 1.96, "Ba–O": 2.91}, "neighbours": {"Ba": "12 O (6 at 2.91 and 6 at 3.04 Å) [distorted BaO₁₂ cuboctahedron]", "Rh": "6 O at 1.96 Å [RhO₆ octahedron, angles 86 to 94°]", "V": "4 O (1 at 1.65 and 3 at 1.73 Å) [VO₄ tetrahedron, angles 105 to 113°]", "O1": "1 V at 1.65 Å and 3 Ba at 3.04 Å", "O2": "1 V at 1.73 Å, 1 Rh at 1.96 Å (V–O–Rh 138°) and 1 Ba at 2.91 Å"}, "shortest_distances_of_other_pairs_Å": {"Rh–V": 3.44, "Ba–V": 3.62, "Ba–Rh": 3.66}, "lowest_mixture_of_other_formulas": [{"formula": "BaV2O6", "space_group": "C222", "share_of_atoms": 0.75, "formation_energy_eV_per_atom": -2.843, "structure_is_from": "the Materials Project"}, {"formula": "RhO2", "space_group": "P4_2/mnm", "share_of_atoms": 0.25, "formation_energy_eV_per_atom": -0.956, "structure_is_from": "the Materials Project"}], "energy_above_that_mixture_meV_per_atom": 66}, "notes_on_the_results": {"notes": ["Through its 12 O, Ba shares faces with 2 Rh, and edges with 6 Ba and 6 V. Through its 6 O, Rh shares faces with 2 Ba, and corners with 6 V. Through its 4 O, V shares edges with 3 Ba, and corners with 3 Rh.", "The magnetic order is undecided, since the lowest states are too close to rank with confidence.", "The gap depends on the order: in r²SCAN and on the same k-points, another state, with a net moment of 1.0 μB per formula unit, has a gap that is 0.07 eV narrower.", "Without a U, the gap in r²SCAN of a compound with moments on an open d shell can be several times too narrow."]}, "run_times": {"relaxation_and_ground_state": ["The learned potential PET-OMat, first guess at the structure, which DFT may not use (12 atoms): 11 s on 4 vCPUs (Intel Xeon).", "r²SCAN single point, 4 runs (12 atoms): from 11 s (150 k-points, light settings) to 18 s (144 k-points, spin-polarised, light settings) on 4 vCPUs (AMD EPYC), summing to 64 s.", "r²SCAN single point, 8 runs (spin-polarised): from 10 s (12 atoms, 245 k-points) to 46 s (48 atoms, 36 k-points, light settings) on 16 vCPUs (AMD EPYC), summing to 2.6 min.", "r²SCAN relaxation (12 atoms, 192 k-points, spin-polarised, 10 steps): 26 s on 16 vCPUs (AMD EPYC).", "r²SCAN single point with band energies, 2 runs (24 atoms, 147 k-points, spin-polarised): 21 s (bands at 44 k-points) and 29 s (bands at 72 k-points) on 16 vCPUs (AMD EPYC).", "Together these used 68 vCPU-minutes."]}}